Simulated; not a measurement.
{"formula": "BaPd5", "space_group": "P6/mmm", "property": "optical response and colour of a metal", "method": {"name": "r²SCAN", "program": "dft", "known_error": "In our tests on 21 metals, its reflectance near 633 nm missed the measured one by 4 percentage points in the median, but by 19 to 28 in copper, TiN and AuAl₂, and in an earlier test by 38 in VN."}, "notes": ["The spectrum is that of independent particles, without local fields or spin–orbit coupling. The free electrons' damping isn't calculated, but taken as 0.1 eV. The transitions between bands are smeared by 0.1 eV, and their lifetimes, which would smooth peaks and dips, are left out.", "A reflectance is a flat surface's at normal incidence, and the colour is that of its mirror reflection in daylight. They and ε are means over polarisations. The film is free-standing and has that mean ε, and the sunlight is AM1.5G. The sphere is far smaller than the wavelength, and a value for a range is a mean over photon energy.", "The lowest plasmon is taken as the first energy at which ε₁ rises through zero with an ε₂ under 2, or under 5 if that zero is sharp. The strongest peak of energy loss can lie far higher."], "structure": {"cell": {"a": 5.546, "c": 4.354}, "sites": [["Ba", "1a", 0, 0, 0], ["Pd", "2c", "1/3", "2/3", 0], ["Pd", "3g", 0.5, 0, 0.5]], "relaxed_in": "r²SCAN", "starting_structure": "a calculated one from the Materials Project"}, "values": {"unscreened_plasma_energy_of_free_electrons_eV": 4.19, "least_unscreened_plasma_energy_over_polarisations_eV": 3.78, "polarisation_of_plasmon_and_onset": "along c", "lowest_plasmon_eV": 7.39, "interband_onset_eV": null, "reflectance_percent": {"450 nm": 55, "550 nm": 53, "633 nm": 60, "650 nm": 61}, "permittivity_at_633_nm": {"ε1": -7.5, "ε2": 18}, "interband_ε2": {"0.5 eV": 35, "0.75 eV": 32, "1 eV": 28, "1.25 eV": 31, "1.5 eV": 30, "2 eV": 16, "3 eV": 11, "5 eV": 5.9}, "plasmonic_quality_−ε1/ε2_at_633_nm": 0.42, "colour_CIELAB": {"L*": 79, "a*": 4, "b*": 0, "C*": 4}, "sunlight_absorbed_by_an_opaque_piece_percent": 40, "daylight_through_a_10_nm_film_percent": 29, "width_of_hyperbolic_range_eV": 0.0, "absorption_of_a_small_sphere_in_water_um2_per_um3": {"400 to 700 nm": 18, "700 to 1350 nm": 5.0}, "mean_interband_ε2_from_800_to_2500_nm": 31}, "ground_state": {"method": "r²SCAN", "program": "dft", "energy_above_hull_meV_per_atom": 0, "magnetic_order": "none"}, "notes_on_the_results": {"notes": ["The free electrons' plasma energy is 4.19 eV (3.8 across c and 4.9 along c). The plasmon is given for light polarised along c, where the crystal conducts best. That polarisation's ε₁ first rises through zero at 0.98 eV, but with an ε₂ of 25 that is too damped to count as a plasmon. The lowest zero that is sharp, or has little loss, is the plasmon at 7.39 eV. By axis, the lowest plasmons are: none under 8 eV (a zero at 1.13 eV is too damped) across c and 7.39 eV (a zero at 0.98 eV is too damped) along c.", "For light polarised along c, the ε₂ of the transitions between bands is already over 1 at 0.3 eV, the lowest energy that is looked at, so no onset is given. A clear window, in which it stays under 1 just above the plasmon, is looked for only where the plasmon lies under 5 eV.", "At 633 nm, by axis, ε is −4.2 + 16i across c and −14 + 22i along c. Depending on the polarisation, it reflects 56% across c and 69% along c, a contrast of 14 points by the unrounded values.", "The absorption of a small sphere of it in water has no strong, clear peak between 0.5 and 5 eV, but rises to 79 μm² per μm³ by 5 eV. The sphere's plasmon needs ε₁ near −3.5 and a small ε₂.", "From 7.40 eV to 8 eV, the highest that is looked at, ε₁ is negative for one polarisation and positive for another, and that is the widest of several such stretches. But to count as hyperbolic it has to be larger in size than ε₂ in both, and no such range is 0.05 eV wide. Within that stretch it comes nearest at 7.75 eV, where ε is −0.55 + 2.2i across c and 0.34 + 1.3i along c."]}, "run_times": {"this_property": ["r²SCAN single point with independent-particle optics (6 atoms, 640 k-points, 65 empty bands): 8.4 min on 4 vCPUs (AMD EPYC)."]}}